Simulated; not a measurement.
{"formula": "W2N3", "space_group": "P3_1", "property": "band gap", "method": {"name": "HSE06, without phonons or spin–orbit coupling, but for the values that name the coupling", "program": "dft", "known_error": "In our tests HSE06 closed several narrow gaps, of up to 0.3 eV, and an optical one of 0.75 eV. A zero can also be false where the real crystal has a lower symmetry."}, "notes": ["The calculation keeps the crystal's symmetry, so it could miss a gap that needs orbitals or charges to order, or atoms to pair."], "caution": "The crystal's structure or ground state is in some doubt; see the notes after the results.", "structure": {"cell": {"a": 4.975, "c": 15.215}, "sites": [["W", "3a", 0.1054, 0.5507, 0], ["W", "3a", 0.1082, 0.2198, 0.6747], ["W", "3a", 0.1079, 0.5541, 0.179], ["W", "3a", 0.4431, 0.2259, 0.008], ["N", "3a", 0.105, 0.222, 0.2542], ["N", "3a", 0.1131, 0.5502, 0.5876], ["N", "3a", 0.1113, 0.8732, 0.0885], ["N", "3a", 0.1286, 0.5712, 0.7552], ["N", "3a", 0.446, 0.2116, 0.7558], ["N", "3a", 0.4454, 0.2324, 0.5885]], "relaxed_in": "r²SCAN", "starting_structure": "a calculated one from the Open Quantum Materials Database"}, "values": {"band_gap_eV": 0.0, "band_gap_with_spin_orbit_eV": 0.0}, "ground_state": {"method": "r²SCAN", "program": "dft", "energy_above_hull_meV_per_atom": 0, "band_gap_eV": 0.0, "band_gap_with_spin_orbit_eV": 0.0, "magnetic_order": "none"}, "notes_on_the_results": {"notes": ["The valence and conduction bands overlap, by at least 0.17 eV.", "When HSE06 is made self-consistent with spin–orbit coupling, any gap is still under 0.05 eV.", "The remaining notes are on the crystal's structure and ground state.", "The ground state's bands, in r²SCAN, touch or overlap only slightly, and that functional can close a real gap."]}, "run_times": {"this_property": ["HSE06 single point with band energies (30 atoms, 75 k-points, bands at 4 k-points): 3.3 min on 16 vCPUs (Intel Xeon).", "HSE06 single point (30 atoms, 75 k-points): 49 s on 16 vCPUs (AMD EPYC).", "HSE06+SOC single point with band energies (30 atoms, 75 k-points, bands at 2 k-points): 35 min on 16 vCPUs (Intel Xeon).", "Together these used 10 vCPU-hours."]}}